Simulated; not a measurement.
{"formula": "HfZr2Ni4Sb4", "space_group": "I-42m", "property": "Seebeck coefficient against doping and temperature", "of": {"carriers": "holes"}, "method": {"name": "Boltzmann equation at a constant relaxation time, on r²SCAN's bands with spin–orbit coupling", "program": "The DFT code and BoltzTraP2 26.3.1", "known_error": "In our tests on 18 doped crystals with gaps under 1 eV in r²SCAN, it missed 76 measured coefficients by 24 μV/K in the median, and nine in ten by under 100."}, "notes": ["BoltzTraP2 interpolated the bands from 270 k-points that symmetry leaves distinct, and misses further points near the edges by about 2 meV.", "In an intermetallic compound of a transition metal, HSE06 can make the gap far too wide.", "Each mass is that of one parabolic band with as many holes and the same conductivity or Seebeck coefficient. Those are of the holes alone, and count the undoped crystal's own among them.", "The values without an axis are for grains of all orientations side by side.", "While one sign of carrier conducts, the coefficient depends on how the relaxation time changes with energy, and not on its length. The second set of values has scattering in proportion to the density of states, which in doped crystals missed measurements by more, nearly always falling short, and sometimes had the wrong sign.", "Doping only moves the Fermi level in the static crystal's bands, which is crude at 10²¹ per cm³. Phonon drag and polarons are left out, and whether the crystal can be so doped or so heated isn't calculated."], "caution": "Some of these results are doubtful; see the notes after them.", "values": {"net_doping_per_cm3": [1e+18, 1e+19, 1e+20, 1e+21], "seebeck_coefficient_microvolt_per_K": {"300 K": [621, 423, 236, 94], "600 K": [663, 530, 335, 156], "900 K": [-90, 326, 379, 192]}, "seebeck_coefficient_with_scattering_by_density_of_states_microvolt_per_K": {"300 K": [544, 347, 159, 38], "600 K": [518, 449, 256, 85], "900 K": [-302, 77, 306, 129]}, "seebeck_coefficient_by_axis_microvolt_per_K": {"a": {"300 K": [610, 412, 224, 86], "600 K": [678, 519, 324, 146], "900 K": [34, 390, 372, 184]}, "c": {"300 K": [745, 545, 336, 128], "600 K": [591, 588, 391, 190], "900 K": [-298, 144, 408, 217]}}, "conductivity_over_relaxation_time_1e18_per_ohm_m_s": {"300 K": [0.032, 0.32, 3.1, 25], "600 K": [0.026, 0.24, 2.4, 20], "900 K": [0.21, 0.26, 1.8, 16]}, "conductivity_over_relaxation_time_by_axis_1e18_per_ohm_m_s": {"a": {"300 K": [0.045, 0.44, 4.2, 30], "600 K": [0.032, 0.3, 2.9, 24], "900 K": [0.19, 0.29, 2.1, 18]}, "c": {"300 K": [0.0078, 0.08, 0.93, 15], "600 K": [0.014, 0.12, 1.2, 13], "900 K": [0.23, 0.2, 1.1, 11]}}, "undoped_seebeck_coefficient_microvolt_per_K": {"600 K": -93, "900 K": -150}, "undoped_seebeck_coefficient_with_scattering_by_density_of_states_microvolt_per_K": {"600 K": -377, "900 K": -334}, "undoped_seebeck_coefficient_by_axis_microvolt_per_K": {"a": {"600 K": 138, "900 K": -31}, "c": {"600 K": -474, "900 K": -337}}, "undoped_conductivity_over_relaxation_time_1e18_per_ohm_m_s": {"600 K": 0.0099, "900 K": 0.21}, "undoped_conductivity_over_relaxation_time_by_axis_1e18_per_ohm_m_s": {"a": {"600 K": 0.0093, "900 K": 0.19}, "c": {"600 K": 0.011, "900 K": 0.25}}, "undoped_carriers_of_each_sign_per_cm3": {"600 K": 1.7e+17, "900 K": 4.2e+18}, "fermi_level_below_the_valence_band_top_eV": {"300 K": [-0.12, -0.06, 0.0, 0.11], "600 K": [-0.31, -0.19, -0.07, 0.07], "900 K": [-0.41, -0.34, -0.17, 0.02]}, "conductivity_mass_in_electron_masses": {"300 K": [0.87, 0.87, 0.91, 1.1], "600 K": [1.2, 1.2, 1.2, 1.4], "900 K": [1.6, 1.6, 1.6, 1.8]}, "seebeck_mass_in_electron_masses": {"300 K": [2.7, 2.7, 2.8, 3.3], "600 K": [3.1, 3.1, 3.1, 3.2], "900 K": [3.0, 3.0, 3.0, 3.0]}, "highest_power_factor_over_relaxation_time_1e10_W_per_m_K2_s": {"300 K": 23, "600 K": 49, "900 K": 58}, "doping_at_that_power_factor_per_cm3": {"300 K": 6e+20, "600 K": 9e+20, "900 K": 1e+21}, "seebeck_coefficient_at_that_power_factor_microvolt_per_K": {"300 K": 124, "600 K": 166, "900 K": 192}, "gap_of_these_bands_eV": 0.76}, "structure": {"cell": {"a": 6.059, "c": 11.991}, "sites": [["Hf", "2a", 0, 0, 0], ["Zr", "4d", 0, 0.5, 0.25], ["Ni", "8i", 0.239, 0.239, 0.1283], ["Sb", "4c", 0, 0.5, 0], ["Sb", "4e", 0, 0, 0.2624]], "relaxed_in": "r²SCAN", "starting_structure": "a calculated one from the Open Quantum Materials Database"}, "ground_state": {"method": "r²SCAN", "program": "dft", "energy_above_hull_meV_per_atom": 1, "magnetic_order": "none"}, "notes_on_the_results": {"notes": ["The undoped crystal's own electrons and holes change the coefficient by 10 μV/K or more up to 10¹⁸ per cm³ at 600 K and up to 10¹⁹ at 900 K, and the second set's often at heavier doping and lower temperature too. Those values, of which some even have their sign reversed, hang on the gap, and on giving electrons and holes the same relaxation time. HSE06 gives these bands a gap of 0.82 eV.", "The bands have a gap of 0.76 eV, against a gap of 0.77 eV without spin–orbit coupling.", "Within 0.3 eV of their top, the valence bands have maxima at the zone-boundary point k = (0.5, 0.5, 0) (one valley), at Γ (one valley, shared by 2 bands, 0.03 eV lower), at Γ (one valley, 0.09 eV lower) and at the zone-boundary point k = (0.5, 0.5, 0) (2 valleys, 0.20 eV lower). Here k is in the reciprocal axes of the conventional cell. Valleys with a barrier of under 15 meV between them count as one.", "The undoped values hang on the gap, and the coefficient above all on the assumption that electrons and holes have the same relaxation time. At 300 K the gap is too wide for the sums to give them.", "The highest power factor is sought among the dopings of 10¹⁷ to 10²¹ per cm³ that give the coefficient the carriers' own sign, and leave the Fermi level within 0.5 eV of the gap. At 900 K it is still rising at one of those limits.", "The remaining notes are on the crystal's structure and ground state.", "Without spin–orbit coupling, a narrow gap in r²SCAN of a compound of Sb, Te, Hg or Tl can be too wide as well as too narrow."]}, "run_times": {"this_property": ["r²SCAN+SOC single point with band energies, 3 runs (11 atoms, 5×5×5 k-mesh): from 19 s (bands at 27 k-points) to 2.6 min (bands at 155 k-points) on 16 vCPUs, summing to 5.6 min.", "BoltzTraP2, band interpolation and Boltzmann transport (11 atoms, 28 bands, 270 irreducible k-points): 10 s on 4 vCPUs (AMD EPYC).", "BoltzTraP2, band interpolation and search for valleys (11 atoms, 28 bands, 270 irreducible k-points): 4 s on 4 vCPUs (AMD EPYC).", "Together these used 90 vCPU-minutes."]}}